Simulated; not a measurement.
{"formula": "Cs3LaNp2Te6", "space_group": "C2/m", "property": "Bader charges", "method": {"name": "r²SCAN+rVV10, with Bader's analysis of the density", "program": "our DFT code", "known_error": "In our tests on over 100 crystals, our DFT code's and VASP's mean charges of an element differed by 0.01 e in the median, and by about 0.3 e at most, in perchlorates, where our DFT code's match a calculation with all the electrons."}, "notes": ["A Bader charge is not an oxidation state: in a salt it's usually smaller, and in an alloy it also counts how the atoms share the space.", "Our own script averages the atoms' charges, and gives any maximum of the density on a bond between two like atoms of a non-metal or metalloid to those atoms.", "The values leave out spin–orbit coupling.", "The remaining notes are on the crystal's structure and ground state.", "A partly filled 5f shell has several states in r²SCAN, and a calculation can end in one that is up to 0.1 eV per atom above the lowest, with another gap and another ranking of the magnetic orders.", "The ground state's moments on neptunium are the spins alone, without the orbital moments that spin–orbit coupling brings. The real moments on neptunium, and their order, may be quite different, or they may vanish.", "With moments on an open 5f shell, the gap in r²SCAN+rVV10 was typically one to two thirds of HSE06's in our tests, both without spin–orbit coupling, which may narrow them.", "With spin–orbit coupling a gap in r²SCAN+rVV10 is usually too narrow, so it needn't be nearer the real one than the gap without.", "r²SCAN+rVV10 can choose the wrong magnetic order, or give one to a crystal that really has none."], "caution": "The crystal's structure or ground state is in some doubt; see the notes after the results.", "values": {"mean_charges_e": {"Cs": 0.76, "La": 1.76, "Np": 1.69, "Te": -1.24}, "mean_basin_volumes_Å3": {"Cs": 40.9, "La": 24.0, "Np": 24.4, "Te": 50.7}}, "structure": {"cell": {"a": 8.066, "b": 13.998, "c": 9.265, "beta": 106.98}, "sites": [["Cs", "2a", 0, 0, 0], ["Cs", "4g", 0, 0.3352, 0], ["La", "2d", 0, 0.5, 0.5], ["Np", "4h", 0, 0.1668, 0.5], ["Te", "4i", 0.2265, 0, 0.6958], ["Te", "8j", 0.2349, 0.3309, 0.6969]], "relaxed_in": "r²SCAN+rVV10", "starting_structure": "a calculated one from the Alexandria database"}, "ground_state": {"method": "r²SCAN+rVV10", "program": "our DFT code", "energy_above_hull_meV_per_atom": 0, "magnetic_order": "antiferromagnetic"}, "notes_on_the_results": {"notes": ["The remaining notes are on the crystal's structure and ground state.", "In its magnetic order, a distortion strains the crystal by up to 0.2%, which is averaged out in the structure that is given.", "The ground state's band edges weren't searched for again with spin–orbit coupling, so its gap with that may be too wide."]}, "run_times": {"this_property": ["Our DFT code, r²SCAN+rVV10 single point with Bader charges (24 atoms, 48 k-points, spin-polarised): 6.6 min on 16 vCPUs (Intel Xeon)."]}}